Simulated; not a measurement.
{"formula": "TlBaSeBr", "space_group": "R-3m", "property": "spin–orbit splittings at the band edges", "method": {"name": "r²SCAN with spin–orbit coupling", "program": "dft", "known_error": "In our tests on 11 semiconductors with no atom heavier than tellurium, r²SCAN's split-off energies were typically 5% under the measured ones (in Carrier and Wei, arXiv:cond-mat/0403409), while its gaps are usually too narrow, and its spin splittings have had only one test against measurement (Sakano et al., arXiv:1205.3005)."}, "notes": ["The bands, and so the gap, were made self-consistent with spin–orbit coupling, with no atom moved.", "The crystal has an inversion, which with time reversal keeps every level twofold, so no band's spins are split.", "The ground state's gap with the coupling is from another run, whose band edges were sought in another way.", "Coordinates of k are in the reciprocal axes of the conventional cell.", "The remaining notes are on the crystal's structure and ground state.", "Without spin–orbit coupling, the gap in r²SCAN+rVV10 of a halide of Tl or Pb is typically about 10% too narrow.", "With spin–orbit coupling a gap in r²SCAN+rVV10 is usually too narrow, so it needn't be nearer the real one than the gap without."], "values": {"r²SCAN_gap_without_the_coupling_eV": 2.22, "r²SCAN_gap_with_the_coupling_eV": 2.07, "valence_top_at": "near k = (0.08, 0.09, 1.49)", "conduction_bottom_at": "Γ", "valence_spin_splitting_meV": 0, "valence_spin_splitting_coefficient_α_eV_Å": 0, "conduction_spin_splitting_meV": 0, "conduction_spin_splitting_coefficient_α_eV_Å": 0}, "structure": {"cell": {"a": 4.696, "c": 46.14}, "sites": [["Tl", "6c", 0, 0, 0.1943], ["Ba", "6c", 0, 0, 0.3977], ["Se", "6c", 0, 0, 0.1048], ["Br", "6c", 0, 0, 0.3044]], "relaxed_in": "r²SCAN+rVV10", "starting_structure": "a calculated one from the Alexandria database"}, "ground_state": {"method": "r²SCAN+rVV10", "program": "dft", "energy_above_hull_meV_per_atom": 86, "magnetic_order": "none"}, "notes_on_the_results": {"notes": ["Without the coupling, neither edge is a threefold level that lies clear of the other bands, so no split-off energy is given."]}, "run_times": {"this_property": ["r²SCAN single point, 2 runs (8 atoms): 10 s (49 k-points) and 15 s (128 k-points) on 4 vCPUs (Intel Xeon).", "r²SCAN single point with band energies, 4 runs (8 atoms, 49 k-points): from 9 s (bands at 19 k-points) to 18 s (bands at 32 k-points) on 4 vCPUs (Intel Xeon), summing to 52 s.", "r²SCAN+SOC single point with band energies (8 atoms, 49 k-points, with a search for the band edges over many further k-points): 12 s on 16 vCPUs (Intel Xeon).", "Together these used 8.3 vCPU-minutes."]}}